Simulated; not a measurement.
{"formula": "C14H10Br2Cu2N4", "space_group": "C2/c", "property": "effective masses", "method": {"name": "r²SCAN+rVV10 without spin–orbit coupling or phonons, as the bare bands' conductivity masses, averaged over each edge's carriers at 300 K", "program": "The DFT code and BoltzTraP2 26.3.1"}, "notes": ["A carrier's mass is the harmonic mean over directions.", "The distance to the next band is the least at one k-point, among the states within 0.1 eV of the edge.", "A density-of-states mass gives the effective density of states at 300 K, and can lie under the conductivity mass where a band isn't parabolic.", "Values are capped at 50 mₑ. A heavier mass is only rough, and the interpolation's noise can make it far too light.", "Coordinates of k are in the reciprocal axes of the conventional cell.", "The remaining notes are on the crystal's structure and ground state.", "r²SCAN binds monovalent Cu in halides too weakly against divalent Cu and the metal, by 0.3 to 0.5 eV for each Cu atom in our tests against measurement. So it makes the real CuCl, CuBr and CuI unstable, and halides with less Cu too stable.", "r²SCAN+rVV10 puts Cu's and Ag's filled d levels too high, so such a compound's gap is typically 0.6 to 1.1 eV too narrow, and can close."], "caution": "Some of these results are doubtful; see the notes after them.", "structure": {"cell": {"a": 10.616, "b": 16.894, "c": 9.164, "beta": 112.8}, "sites": [["Cu", "8f", 0.02, 0.1578, 0.1233], ["C", "8f", 0.0017, 0.0735, 0.8263], ["C", "8f", 0.0206, 0.2098, 0.8331], ["C", "8f", 0.0727, 0.2777, 0.9394], ["C", "8f", 0.1266, 0.3252, 0.1937], ["C", "8f", 0.1272, 0.3452, 0.8986], ["C", "8f", 0.1727, 0.3963, 0.1576], ["C", "8f", 0.1733, 0.4062, 0.0072], ["N", "8f", 0.0194, 0.1408, 0.9076], ["N", "8f", 0.0735, 0.268, 0.0862], ["H", "8f", -0.0045, 0.0185, 0.884], ["H", "8f", 0.1308, 0.3131, 0.3117], ["H", "8f", 0.1349, 0.3496, 0.7846], ["H", "8f", 0.2095, 0.4423, 0.2465], ["H", "8f", 0.2132, 0.4601, 0.9774], ["Br", "8f", 0.1952, 0.1108, 0.3757]], "relaxed_in": "r²SCAN+rVV10", "starting_structure": "a measured one from the Crystallography Open Database"}, "values": {"electron_mass_mₑ": 16, "electron_masses_by_direction_mₑ": {"at 2° from c": 13, "along b": 18, "at 2° from the normal to the bc plane": 21}, "electron_density_of_states_mass_mₑ": 8.9, "effective_density_of_conduction_states_at_300_K_per_cm3": 6.7e+20, "conduction_bottom_at": "zone-boundary point k = (0, 1, 0)", "distance_to_the_next_conduction_band_eV": 0.0, "hole_mass_mₑ": 26, "hole_masses_by_direction_mₑ": {"at 2° from c": 10, "along b": "over 50", "at 2° from the normal to the bc plane": "over 50"}, "hole_density_of_states_mass_mₑ": 15, "effective_density_of_valence_states_at_300_K_per_cm3": 1.4e+21, "valence_top_at": "zone-boundary point k = (0, 1, 0)", "distance_to_the_next_valence_band_eV": 0.0}, "ground_state": {"method": "r²SCAN+rVV10", "program": "dft", "energy_above_hull_meV_per_atom": 246, "magnetic_order": "none"}, "notes_on_the_results": {"notes": ["Holes, whose edge lies at the zone-boundary point k = (0, 1, 0): 9.97 mₑ at 2° from c, 130 along b and 190 at 2° from the normal to the bc plane, with a harmonic mean of 26.4. Their density-of-states mass, with all bands and valleys, is 14.6 mₑ. At the edge's own wavevector, the next band lies 0.02 eV lower. Among the states within 0.1 eV of the edge, that vertical distance falls to zero.", "The gap of these bands, 0.76 eV, is well under HSE06's with spin–orbit coupling, 1.70, so their edges may be other states than the real ones, or have other shapes."], "on_the_method": {"known_error": "We have no test on bands as narrow as its electrons' and holes', whose masses depend strongly on the functional, and whose real carriers often hop as small polarons."}}, "run_times": {"this_property": ["r²SCAN+rVV10 single point with band energies, 4 runs (64 atoms, 36 k-points): from 26 s (bands at 27 k-points) to 2.6 min (bands at 320 k-points) on 16 vCPUs (AMD EPYC), summing to 6.5 min.", "BoltzTraP2, band interpolation and Boltzmann transport (64 atoms, 8 bands, 98 irreducible k-points): 2 s on 4 vCPUs (AMD EPYC).", "Together these used 1.7 vCPU-hours."]}}